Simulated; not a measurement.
{"formula": "La2YRhPd2Sn3", "space_group": "Amm2", "property": "relaxed structure and formation energy", "method": {"name": "r²SCAN", "program": "dft", "known_error": "On alloys and other crystals with few anions or none in our tests, it missed measured formation enthalpies by 0.05 eV per atom and volumes by 1.5% on average. Its competing phases and elements may have used any of our builds. Put on one zero, their energies agreed within 0.13 meV per atom in nine of ten, but about one magnetic run in fifty ended in another state."}, "notes": ["A learned potential took the relaxation's first steps, and DFT finished it. No distortion of lower symmetry was looked for, except any that an order of spins or orbitals brings, so the crystal may be unstable against one.", "The values with spin–orbit coupling rest on a further run, with no atom moved. All the others leave it out.", "The hull is built from a list of measured and predicted phases of these elements, in the same method. Most of those were relaxed by a learned potential and then loosely by DFT, which in a few left the potential's cell as it was.", "In our tests the cohesive energies of 22 transition metals missed by 0.4 eV per atom on average, and a compound carries its elements' errors in proportion.", "The states at the Fermi level are averaged over about 0.1 eV.", "A label such as Sn1 counts that element's sites, in the structure's order.", "Our list of phases has no other structure of this formula, so none was compared.", "r²SCAN puts grey tin, the reference for Sn, about 0.1 eV per atom too far below white tin, the metal (against the real difference in Mehl et al., arXiv:2010.07168). So a metal's formation energy can be about 0.1 eV too high for each Sn atom, as our fit to measured intermetallics also finds, with a wide scatter. That changes its energy above the hull only where elemental Sn is a competing phase."], "values": {"formation_energy_eV_per_atom": -0.982, "energy_above_hull_meV_per_atom": 12, "cohesive_energy_eV_per_atom": 4.92, "band_gap_eV": 0.0, "states_at_fermi_level_per_eV_per_atom": 0.36, "unenhanced_sommerfeld_coefficient_mJ_per_K2_per_mol_of_atoms": 0.86, "density_g_per_cm3": 8.34, "volume_Å3_per_atom": 22.99, "magnetic_order": "none", "formation_energy_with_spin_orbit_eV_per_atom": -0.981, "band_gap_with_spin_orbit_eV": 0.0, "states_at_fermi_level_with_spin_orbit_per_eV_per_atom": 0.36, "dimensions_of_bonding": 3, "is_polar": true, "nearest_neighbours_Å": {"Rh–Sn": 2.77, "Pd–Sn": 2.87, "Y–Rh": 3.02, "La–Pd": 3.09}, "neighbours": {"La": "4 Pd (2 at 3.09 and 2 at 3.12 Å), 1 Rh at 3.17 Å, 6 Sn (2 at 3.33, 2 at 3.44 and 2 at 3.45 Å) and 2 La at 3.96 Å", "Y": "1 Rh at 3.02 Å, 4 Pd at 3.06 Å and 6 Sn (2 at 3.33 and 4 at 3.36 Å)", "Rh": "6 Sn (4 at 2.77 and 2 at 2.83 Å), 1 Y at 3.02 Å and 2 La at 3.17 Å", "Pd": "3 Sn (2 at 2.87 and 1 at 3.02 Å), 2 Y at 3.06 Å and 4 La (2 at 3.09 and 2 at 3.12 Å)", "Sn1": "2 Rh at 2.83 Å, 2 Pd at 2.87 Å, 2 Sn at 3.27 Å, 2 Y at 3.33 Å and 4 La at 3.44 Å", "Sn2": "2 Rh at 2.77 Å, 2 Pd at 2.87 and 3.02 Å, 2 Sn at 3.21 and 3.27 Å, 4 La (2 at 3.33 and 2 at 3.45 Å) and 2 Y at 3.36 Å"}, "shortest_distances_of_other_pairs_Å": {"La–Y": 3.98}, "lowest_mixture_of_other_formulas": [{"formula": "La3RhPd2Sn3", "space_group": "P-62m", "share_of_atoms": 0.667, "formation_energy_eV_per_atom": -0.993, "structure_is_from": "OQMD"}, {"formula": "Y3RhPd2Sn3", "space_group": "P-62m", "share_of_atoms": 0.333, "formation_energy_eV_per_atom": -0.996, "structure_is_from": "OQMD"}], "energy_above_that_mixture_meV_per_atom": 12}, "structure": {"cell": {"a": 4.129, "b": 13.231, "c": 7.574}, "sites": [["La", "4d", 0, 0.2061, 0], ["Y", "2a", 0, 0, 0.3871], ["Rh", "2a", 0, 0, 0.7865], ["Pd", "4e", 0.5, 0.1623, 0.2936], ["Sn", "2b", 0.5, 0, 0.0425], ["Sn", "4e", 0.5, 0.1212, 0.666]], "relaxed_in": "r²SCAN", "before_relaxation": {"source": "a calculated one from the Open Quantum Materials Database", "space_group": "Amm2", "cell": {"a": 4.145, "b": 13.24, "c": 7.627}, "sites": [["La", "4d", 0, 0.2059, 0], ["Y", "2a", 0, 0, 0.3872], ["Rh", "2a", 0, 0, 0.7877], ["Pd", "4e", 0.5, 0.1633, 0.2937], ["Sn", "2b", 0.5, 0, 0.0441], ["Sn", "4e", 0.5, 0.1218, 0.6661]]}}, "notes_on_the_results": {"notes": ["The formation energy is relative to double hcp La, hcp Y (ferromagnetic in r²SCAN, unlike the real metal; the moments lower that metal by about 40 meV per Y atom), fcc Rh, fcc Pd (ferromagnetic in r²SCAN, unlike the real metal; the moments lower that metal by about 10 meV per Pd atom) and grey Sn.", "No lower state came from starting with parallel spins."]}, "run_times": {"relaxation_and_ground_state": ["The learned potential PET-MAD, first guess at the structure, which DFT may not use (9 atoms): 12 s on 4 vCPUs (AMD EPYC).", "r²SCAN single point, 5 runs (9 atoms): from 16 s (168 k-points, light settings) to 43 s (480 k-points) on 4 vCPUs (AMD EPYC), summing to 2.2 min.", "r²SCAN relaxation (9 atoms, 180 k-points, 5 steps): 18 s on 16 vCPUs (AMD EPYC).", "r²SCAN single point with band energies (9 atoms, 224 k-points, bands at 197 k-points): 22 s on 16 vCPUs (AMD EPYC).", "r²SCAN single point with density of states (9 atoms, 96 k-points, 768-point k-mesh for the density of states): 15 s on 16 vCPUs (AMD EPYC).", "r²SCAN+SOC single point with density of states (9 atoms, 96 k-points, 768-point k-mesh for the density of states): 41 s on 16 vCPUs (AMD EPYC).", "Together these used 35 vCPU-minutes."]}}